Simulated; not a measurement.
{"formula": "CrF2", "space_group": "P2_1/c", "property": "relaxed structure and formation energy", "method": {"name": "r²SCAN+U (U = 1 eV on Cr)", "program": "dft", "known_error": "On oxides and halides with a U in our tests, it missed measured formation enthalpies by 0.03 eV per atom and volumes by 1% on average. Its competing phases and elements may have used any of our builds. Put on one zero, their energies agreed within 0.13 meV per atom in nine of ten, but about one magnetic run in fifty ended in another state."}, "notes": ["A learned potential took the relaxation's first steps, and DFT finished it. No distortion of lower symmetry was looked for, except any that an order of spins or orbitals brings, so the crystal may be unstable against one.", "The hull is built from a list of measured and predicted phases of these elements, in the same method. Most of those were relaxed by a learned potential and then loosely by DFT, which in a few left the potential's cell as it was.", "The energies of the metals with a U, and of O₂, F₂ and Cl₂, each have a shift that is fitted to measured formation enthalpies.", "In our tests on fluorides of Cr and Co, the method favoured the metal's higher valence by about 0.2 eV per metal atom, which bears on the energy above the hull.", "The formation energy is relative to Cr's fitted energy and F₂'s fitted energy.", "In our tests on five chlorides and bromides, the gap in r²SCAN with a U was up to 1.5 eV too narrow. We have tested no fluoride, whose gap may be several eV too narrow.", "r²SCAN+U can choose the wrong magnetic order, or give one to a crystal that really has none."], "caution": "Some of these results are doubtful; see the notes after them.", "structure": {"cell": {"a": 3.57, "b": 4.679, "c": 5.533, "beta": 122.04}, "sites": [["Cr", "2a", 0, 0, 0], ["F", "4e", 0.2473, 0.1969, 0.7949]], "relaxed_in": "r²SCAN+U (U = 1 eV on Cr)", "before_relaxation": {"source": "a measured one from the Crystallography Open Database", "space_group": "P2_1/c", "cell": {"a": 3.505, "b": 4.718, "c": 5.561, "beta": 122.27}, "sites": [["Cr", "2a", 0, 0, 0], ["F", "4e", 0.253, 0.203, 0.797]]}}, "values": {"formation_energy_eV_per_atom": -2.692, "energy_above_hull_meV_per_atom": 14, "band_gap_eV": 1.97, "gap_is_direct": false, "least_direct_gap_eV": 2.02, "density_g_per_cm3": 3.81, "volume_Å3_per_atom": 13.06, "magnetic_order": "ferromagnetic", "kind_of_order_is_decided_in_this_method": true, "net_moment_μB_per_formula_unit": 4.0, "dimensions_of_bonding": 3, "is_polar": false, "nearest_neighbours_Å": {"Cr–F": 1.98}, "neighbours": {"Cr": "6 F (2 at 1.98, 2 at 1.99 and 2 at 2.47 Å) [CrF₆ octahedron, uneven bonds, angles 74 to 106°]", "F": "3 Cr (1 at 1.98, 1 at 1.99 and 1 at 2.47 Å, the nearest two 131° apart)"}, "shortest_distances_of_other_pairs_Å": {"Cr–Cr": 3.57}, "lowest_mixture_of_other_formulas": [{"formula": "CrF3", "space_group": "R-3c", "share_of_atoms": 0.889, "formation_energy_eV_per_atom": -3.044, "structure_is_from": "the Materials Project"}, {"formula": "Cr", "share_of_atoms": 0.111}], "energy_above_that_mixture_meV_per_atom": 14}, "measured": ["Measured at an unlisted temperature: a = 3.505 Å, b = 4.718 Å, c = 5.561 Å and β = 122.27° (Wyckoff, Crystal Structures, volume 1, 1963; COD 9009095). The relaxed volume is 0.8% larger. In the measured cell, the relaxed fractional coordinates put every atom within 0.04 Å of its measured place.", "The measured enthalpy of formation is −2.697 eV per atom, at 298 K, from gas-phase and heterogeneous equilibria, taken here to be of the form with space group P2_1/c (assessed by Nikitin et al., Russian Journal of Inorganic Chemistry, 2021).", "The measured magnetic order is antiferromagnetic, with the cell's two Cr moments opposed, at 4.2 K, by neutron diffraction, on a powder (Cable et al., Physical Review, 1960).", "The measured ordered moment of its Cr atoms is 3.6 ± 0.2 μB, at 1.9 K, by neutron diffraction, on a powder (Chatterji and Hansen, arXiv:1106.1349, 2011).", "The measured Néel temperature is 48.7 K, by neutron diffraction, on a powder (Chatterji and Hansen, arXiv:1106.1349, 2011).", "The measured melting point is 1167 K, by differential scanning calorimetry (Dumaire et al., Calphad: Computer Coupling of Phase Diagrams and Thermochemistry, 2024).", "The measured heat capacity is 21.59 J/(K·mol of atoms), at 298 K, by calorimetry (Boo and Stout, The Journal of Chemical Physics, 1979).", "The measured standard entropy is 28.96 J/(K·mol of atoms), at 298 K, from the measured heat capacity (Boo and Stout, The Journal of Chemical Physics, 1979).", "A measured enthalpy of formation is usually for about 298 K, and from the elements in their standard states. It includes zero-point motion and the heat that the compound and its elements take up from 0 K, which a calculated formation energy leaves out.", "A real order can be non-collinear, or repeat over a longer distance than any of the few arrangements that are calculated.", "An ordered moment that is measured by neutrons includes the orbital part, and in an antiferromagnet is lowered by zero-point fluctuations of the spins, while a calculated one is the spin within a sphere.", "Measured: density 3.79 g/cm³ (monoclinic).", "Measured: density 3.79 g/cm³ (298 K).", "Measured: formation enthalpy -778 kJ/mol, or -2.69 eV/atom (298 K).", "Measured: formation enthalpy -757 kJ/mol (298 K).", "Measured: formation enthalpy -778 kJ/mol (298 K).", "Measured: volume 12.96 Å³/atom (diffraction)."], "notes_on_the_results": {"notes": ["Through its 6 F, Cr shares edges with 2 Cr, and corners with 8 Cr (Cr–F–Cr 123 to 131°).", "The strongest bonds, judged by their lengths, form a three-dimensional network, which would be layers without the Cr–F bonds of 2.47 Å or more.", "Another structure of this formula, one built by analogy with a form of MnF₂, in space group Pbcn, lies 5 meV per atom above the crystal, which counts as a tie, and its volume is about 2% smaller.", "The relaxed crystal is itself among the listed phases, one from the Materials Project, and the Materials Project or the COD lists a sample in its space group.", "The lowest calculated mixture of competing phases rests on the fitted energy of Cr, with which that metal's compounds are usually off by 0.1 eV for each of its atoms, and seldom by over 0.3. Alloys and other metal-rich compounds of Cr are left out in r²SCAN+U, and one of them might lower the mixture.", "Occupations of the d shells' natural orbitals, out of 1 for each spin, with U = 1 eV on Cr: Cr, majority 0.99 × 2, 0.98, 0.95, 0.18 and minority 0.13, 0.06, 0.05, 0.03 × 2.", "The electrons with a U may settle in several states, and this is the lowest that a search found in this cell.", "The band gap is indirect, from Γ to a point near k = (0.22, 0, −0.07). Both edges of the gap belong to the majority spin. The least direct gap within one spin lies at Γ. Here k is in the reciprocal axes of the conventional cell."]}, "run_times": {"relaxation_and_ground_state": ["r²SCAN+U single point, 19 runs (spin-polarised): from 4 s (6 atoms, 72 k-points, light settings) to 12 s (12 atoms, 60 k-points, light settings) on 4 vCPUs, summing to 2.8 min.", "r²SCAN+U single point (24 atoms, 32 k-points, spin-polarised, light settings): 8 s on 16 vCPUs (AMD EPYC).", "r²SCAN+U search for the lowest filling of the orbitals, 2 runs (6 atoms, 36 k-points, spin-polarised, light settings): 3 to 4 s each on 4 vCPUs.", "r²SCAN+U relaxation (6 atoms, 112 k-points, spin-polarised, 9 steps): 20 s on 4 vCPUs (Intel Xeon).", "r²SCAN+U relaxation, 4 runs (spin-polarised): from 7 s (6 atoms, 480 k-points, 2 steps) to 18 s (12 atoms, 256 k-points, 4 steps) on 16 vCPUs, summing to 55 s.", "r²SCAN+U single point with band energies (6 atoms, 512 k-points, bands at 225 k-points, spin-polarised): 15 s on 16 vCPUs (Intel Xeon).", "r²SCAN+U single point with band energies (6 atoms, 512 k-points, bands at 30 k-points, spin-polarised): 14 s on 4 vCPUs (AMD EPYC).", "Together these used 35 vCPU-minutes."]}}